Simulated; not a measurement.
{"subject": "Diffusion of one Ru adatom on two layers of pseudomorphic Au on Ru(0001)", "series": ["Adatoms on two layers of pseudomorphic Au on Ru(0001), in which the adatom changes", "Ru adatoms on Ru(0001), with a pseudomorphic cap beneath them, in which the cap changes"], "substrate": "The cell has Au₃₂Ru₄₈ and one adatom, in 10.79 × 10.79 Å at 60°, and is 24.0 Å high. It was cut from the hcp crystal (a = 2.697 Å in r²SCAN+rVV10, and r²SCAN+rVV10's c/a of 1.577), with close-packed rows along x, and its lowest 32 atoms are held. The added element's arrangement is a chosen model, begun on the sites that continue the metal's own stacking, and wasn't compared with others, such as mixed, clustered or misfitted ones. The clean slab was relaxed in each semilocal method, also from one random shake, which found nothing lower by over 0.02 eV. No other reconstruction was tried, whatever the real face does.", "method": {"r²SCAN+rVV10": "Plane-wave PAW in the DFT code, with a cutoff of 450 eV (the middle of a smooth one), 3 × 3 k-points centred on Γ, Gaussian smearing of 0.15 eV extrapolated to zero, and a dipole correction. Spin is collinear, with a free moment. Each site and saddle is converged to 0.03 eV/Å on DFT's own forces, and each saddle's DFT curvature along its path is negative or nearly zero, unless a doubt says otherwise. Forces had an SCF tolerance of 1e-6 eV an atom, which is looser than the default. Each energy had the default, and the program's search for lower electronic states.", "PBEsol": "Converged in the same way at its own lattice constant (-0.2%), with a cutoff of 420 eV. Its points began at r²SCAN+rVV10's, and it had no search of its own for other sites or paths.", "RPBE": "Converged in the same way at its own lattice constant (+1.4%), with a cutoff of 420 eV. Its points began at r²SCAN+rVV10's, and it had no search of its own for other sites or paths.", "search": "The learned potential PET-MAD-S v1.6.0 and then PET-OMat-S v1.0.0, corrected to this case's 19 r²SCAN+rVV10 points, proposed the structures. From 6 unlike places it found 2 sites and traced 2 paths between sites, and 1 exchange with one surface atom, of which DFT followed the lowest if it came within about 0.6 eV of the hops. Every energy here is DFT's, but which sites a saddle joins, and the stability of each point in other directions, rest on that corrected potential. An exchange that DFT didn't follow can still end far below the adatom's lowest site.", "left_out": "The energies have no zero-point or thermal part, and no spin–orbit coupling. The cell is neutral, and the surface has no defects but those named."}, "known_errors": ["No measurement on a strained, capped, alloyed or partly covered metal was compared. Against 87 measured barriers on flat faces, mostly of metals, r²SCAN+rVV10's median error is 26% (0.08 eV), more often too high than too low, which misses our mark of 20%. Between cases that share an adatom or a substrate and differ by over 0.1 eV, it has the right order in 169 of 186 pairs, with a mean error of 47% of the mean difference. The measurements have errors too, and those of different laboratories sometimes differ severalfold. On the 67 that all three have, the median errors are 25% in r²SCAN+rVV10, 26% in PBEsol and 19% in RPBE.", "Against 26 measured adsorption energies of metal atoms, nearly all on metals, r²SCAN+rVV10's median error is 26% (0.53 eV; always guessing the measured median gives 15%), and it binds too strongly in 21. That misses our mark of 10%.", "A harder search from other starts, begun on another potential, was made for 24 random cases of this sort. It changed none of 31 barriers by over 0.03 eV, and 2 more had a value in only one of the searches. Rearranged structures are only met by chance, and it met one over 0.1 eV below the usual search's lowest in 1 of those cases. In one its lowest site was 1.6 eV (20%) higher.", "In 15 random cases on flat metals, two more layers with a finer k-mesh and more vacuum changed barriers by a mean of 0.01 eV (2% of their mean size) and at most 0.03 eV, and adsorption energies by a mean of 0.04 eV (1% or less of their mean size) and at most 0.14 eV. In 1 case the larger cell gave no barrier. In one more the two cells' lowest sites were unlike structures, 2.8 eV apart.", "In 11 random cases on flat metals, a wider cell changed barriers by a mean of 0.01 eV (3% of their mean size) and at most 0.07 eV, and adsorption energies by a mean of 0.04 eV (1% of their mean size) and at most 0.11 eV. In one more the two cells' lowest sites were unlike structures, 1.1 eV apart."], "meanings": "An adsorption energy is from the clean slab and the free atom, and is negative where the atom binds. A barrier for hopping is the highest saddle on the lowest route that was found from the adatom's lowest site to a copy of it, less that site's energy. A structure counts as rearranged, and not as a site, if an atom of the slab has left its place, or if the adatom lies over 2 Å below where it would touch the slab from above (by covalent radii).", "doubts": ["Some of these results are doubtful; see the notes after them."], "energies_eV": {"barrier for hopping, in the easiest direction": {"r²SCAN+rVV10": 0.297, "PBEsol": 0.3, "RPBE": 0.757}, "adsorption energy": {"r²SCAN+rVV10": -3.238, "PBEsol": -3.662, "RPBE": -3.171}, "adsorption energy in the rearranged structure": {"r²SCAN+rVV10": -3.303}}, "agreement_between_methods": ["The barrier for hopping spans 0.460 eV among these 3 methods, or 102% of their mean size.", "The adsorption energy spans 0.491 eV among these 3 methods, or 15% of their mean size.", "They agree on the sign of each energy that more than one of them gives."], "rates_per_second": {"about": "At 25, 100, 250 and 400 °C, for crossing one copy of that saddle from the site that its barrier counts from, by transition-state theory with no tunnelling or recrossing. Every method takes r²SCAN+rVV10's prefactors, which treat the adatom alone, on a held slab, as a quantum harmonic oscillator. The prefactors haven't been checked against measurements, and an error of 0.1 eV in a barrier changes a rate 49-fold at 25 °C and 5.6-fold at 400 °C.", "hopping, in the easiest direction": {"prefactor": "2.3e12, 2.2e12, 2.2e12, 2.2e12 (from vibrations of 2.5, 2.5 and 5.3 THz at the site, and 3.1 and 4.6 THz across the saddle)", "r²SCAN+rVV10": "2.1e7, 2.2e8, 3.1e9, 1.3e10", "PBEsol": "1.9e7, 2.0e8, 2.9e9, 1.3e10", "RPBE": "3.6e-1, 1.3e2, 1.1e5, 4.8e6", "fastest_over_slowest": "6.0e7, 1.6e6, 2.7e4, 2.8e3"}}, "routes_in_r²SCAN+rVV10": {"barrier for hopping, in the easiest direction": "Routes of this height span the whole plane. On the corrected potential one of them has 2 moves, of 1.4 and 1.4 Å, and advances by (-2.7, 0.0) Å."}, "sites_and_saddles_in_r²SCAN+rVV10": {"lowest site": {"nearest_neighbours_A": "1 Au at 2.51, 4 Au at 2.90, 2 Au at 2.91", "height_over_the_clean_slab's_outermost_atom_A": 1.84, "most_displaced_atom_of_the_slab": "Au, by 0.71 Å", "adatom's_Bader_charge_e": 0.51, "adatom's_Hirshfeld_moment_muB": 2.6, "cell's_moment_muB": 2.77, "change_in_the_work_function_eV": -0.39, "atoms_around_the_adatom_A": "Ru 0.00 0.00 0.00; Au -0.01 -0.01 -2.51; Au 1.33 2.31 -1.13; Au 2.67 0.00 -1.13; Au -1.34 2.31 -1.13; Au 1.33 -2.32 -1.13; Au -2.68 0.00 -1.13; Au -1.34 -2.32 -1.13"}, "saddle of the hop": {"energy_over_the_lowest_site_eV": 0.297, "place": "a bridge", "nearest_neighbours_A": "1 Au at 2.67, 1 Au at 2.68, 1 Au at 2.74, 1 Au at 2.75", "height_over_the_clean_slab's_outermost_atom_A": 2.01, "most_displaced_atom_of_the_slab": "Au, by 0.58 Å", "adatom's_Bader_charge_e": 0.47, "adatom's_Hirshfeld_moment_muB": 2.79, "cell's_moment_muB": 2.59, "change_in_the_work_function_eV": -0.7, "adatom's_rough_share_of_the_motion_along_the_path": 0.51, "atoms_around_the_adatom_A": "Ru 0.00 0.00 0.00; Au 1.37 -0.03 -2.30; Au -1.38 -0.03 -2.29; Au -0.01 2.29 -1.50; Au -0.01 -2.34 -1.43; Au 2.68 2.32 -2.01; Au 2.68 -2.37 -1.97; Au -2.70 2.32 -2.01; Au -2.70 -2.37 -1.97"}, "rearranged structure": {"energy_over_the_lowest_site_eV": -0.065, "nearest_neighbours_A": "1 Au at 2.51, 6 Au at 2.90", "height_over_the_clean_slab's_outermost_atom_A": 1.82, "most_displaced_atom_of_the_slab": "Au, by 1.72 Å, with its neighbours 2 Au at 2.67, 2 Au at 2.76, 1 Au at 2.81, 1 Ru at 2.90, 1 Au at 3.00 Å", "adatom's_Bader_charge_e": 0.51, "adatom's_Hirshfeld_moment_muB": 2.6, "cell's_moment_muB": 2.83, "change_in_the_work_function_eV": -0.39, "atoms_around_the_adatom_A": "Ru 0.00 0.00 0.00; Au -0.01 0.00 -2.51; Au 1.34 -2.31 -1.13; Au 2.67 0.00 -1.13; Au -1.34 -2.31 -1.13; Au 1.33 2.32 -1.13; Au -2.68 0.00 -1.13; Au -1.34 2.32 -1.13"}}, "clean_surface": {"work_function_eV": {"r²SCAN+rVV10": 5.34, "PBEsol": 5.36, "RPBE": 5.12}, "top_layer's_d_band_centre_from_the_Fermi_level_eV": {"r²SCAN+rVV10": {"Au": -3.93}}}, "free_atom": {"moment_muB": {"r²SCAN+rVV10": 4.0, "PBEsol": 4.0, "RPBE": 4.0}}, "notes_on_the_results": {"doubts": ["The search met a structure in which the atom has gone beneath the surface, or displaced or reacted with its atoms, and which is 0.07 eV lower in r²SCAN+rVV10. So any barriers are those of a metastable adatom, and the barrier to that structure, which wasn't calculated, may be lower.", "At the rearranged structure an atom far from the adatom has moved by 1.6 Å, so its energy probably depends on the cell's size."]}, "run_times": ["r²SCAN+rVV10 relaxation of a bulk metal in the DFT code (2 atoms): 12 s on 8 vCPUs (AMD EPYC).", "r²SCAN+rVV10 relaxation of a clean slab (80 atoms): 500 s on 16 vCPUs (AMD EPYC).", "search for sites and paths on the learned potential PET-MAD-S v1.6.0 (81 atoms): 270 s on 8 vCPUs (AMD EPYC).", "r²SCAN+rVV10 single points that steer the search in the DFT code, 7 runs (81 atoms): 171 to 574 s each on 16 vCPUs (AMD EPYC, Intel Xeon).", "search for sites and paths on the learned potential PET-OMat-S v1.0.0, corrected to the DFT points so far, 3 runs (81 atoms): 248 to 403 s each on 8 vCPUs (AMD EPYC).", "r²SCAN+rVV10 points that settle a minimum, and its search for lower states, in the DFT code, 3 runs (81 atoms): 857 to 1,419 s each on 16 vCPUs (AMD EPYC).", "r²SCAN+rVV10 points that settle a saddle, and its search for lower states, in the DFT code (81 atoms): 2,107 s on 16 vCPUs (AMD EPYC).", "r²SCAN+rVV10 single point of a clean slab, with the search for lower states, in the DFT code (80 atoms): 779 s on 16 vCPUs (AMD EPYC).", "r²SCAN+rVV10 states of a free atom in the DFT code (1 atoms): 40 s on 8 vCPUs (AMD EPYC).", "r²SCAN+rVV10 single points for the adatom's vibrations in the DFT code, 2 runs (81 atoms): 828 to 1,472 s each on 16 vCPUs (AMD EPYC).", "PBEsol relaxation of a bulk metal in the DFT code (2 atoms): 8 s on 8 vCPUs (AMD EPYC).", "PBEsol relaxation of a clean slab, 2 runs (80 atoms): 33 to 263 s each on 16 vCPUs (AMD EPYC).", "PBEsol single point of a clean slab, with the search for lower states, in the DFT code (80 atoms): 450 s on 16 vCPUs (AMD EPYC).", "PBEsol states of a free atom in the DFT code (1 atoms): 14 s on 8 vCPUs (AMD EPYC).", "PBEsol points that settle a minimum, and its search for lower states, in the DFT code, 2 runs (81 atoms): 390 to 456 s each on 16 vCPUs (AMD EPYC).", "PBEsol points that settle a saddle, and its search for lower states, in the DFT code (81 atoms): 734 s on 16 vCPUs (AMD EPYC).", "RPBE relaxation of a bulk metal in the DFT code (2 atoms): 8 s on 8 vCPUs (AMD EPYC).", "RPBE relaxation of a clean slab, 2 runs (80 atoms): 37 to 310 s each on 16 vCPUs (AMD EPYC).", "RPBE single point of a clean slab, with the search for lower states, in the DFT code (80 atoms): 459 s on 16 vCPUs (AMD EPYC).", "RPBE states of a free atom in the DFT code (1 atoms): 16 s on 8 vCPUs (AMD EPYC).", "RPBE points that settle a minimum, and its search for lower states, in the DFT code, 2 runs (81 atoms): 447 to 1,605 s each on 16 vCPUs (AMD EPYC).", "RPBE points that settle a saddle, and its search for lower states, in the DFT code (81 atoms): 1,879 s on 16 vCPUs (AMD EPYC)."]}